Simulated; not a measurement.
{"formula": "TiTa3Fe8", "space_group": "R3m", "property": "magnetic ground state among collinear orders", "method": {"name": "r²SCAN", "program": "dft", "known_error": "On metals of V to Ni other than oxides and halides in our tests, it told rightly whether a magnet has a net moment or is an antiferromagnet in 82 of 96, made strong magnets' net moments 14% too large on average, and gave moments to 13 of 22 that have no magnetic order. Its competing phases and elements may have used any of our builds. Put on one zero, their energies agreed within 0.13 meV per atom in nine of ten, but about one magnetic run in fifty ended in another state."}, "notes": ["The moments are spins alone, and a site's is that within a sphere whose radius is about 0.4 of its atom's shortest bond.", "A label such as Ta1 counts that element's sites, in the structure's order.", "The values with spin–orbit coupling rest on a further run, with no atom moved and the spins started along c. All the others leave it out.", "The polarisation is averaged over about 0.1 eV.", "Moments that are too large can reverse the polarisation's sign, as they do in iron.", "r²SCAN puts the magnetic metals Cr, Fe and Co too low in energy beside many of their compounds, so one that has been made can seem unstable, most of all where that element is among its competing phases.", "In our tests r²SCAN made most magnetic metals' net moments too large, a few by over half. A weak moment can be several times too large, and even a large one may not be real."], "caution": "Some of these results are doubtful; see the notes after them.", "values": {"magnetic_order": "ferrimagnetic", "kind_of_order_is_decided_in_this_method": true, "net_moment_μB_per_formula_unit": 15.49, "magnetisation_T": 1.13, "site_moments_μB": {"Ti": -0.87, "Ta1": -0.3, "Ta2": -0.25, "Ta3": -0.54, "Fe1": 2.33, "Fe2": 2.43, "Fe3": 2.4, "Fe4": 2.37}, "spin_polarisation_at_fermi_level_percent": 23, "with_spin_orbit": {"sizes_of_spin_moments_μB": {"Ti": 0.84, "Ta": {"from": 0.26, "to": 0.52}, "Fe": 2.37}, "net_spin_moment_μB_per_formula_unit": 15.43}, "without_it_on_the_same_k_points": {"sizes_of_spin_moments_μB": {"Ti": 0.85, "Ta": {"from": 0.25, "to": 0.53}, "Fe": 2.37}, "net_spin_moment_μB_per_formula_unit": 15.46}, "list_of_orders": [{"order": "the ground state's order (spins opposed in none of the Fe1–Fe3 pairs at 2.41 Å, none of the Fe1–Fe4 pairs at 2.41 Å, none of the Fe2–Fe4 pairs at 2.43 Å, none of the Fe2–Fe3 pairs at 2.43 Å and all of the Fe4–Ti pairs at 2.83 Å)", "energy_meV_per_magnetic_atom": 0}, {"order": "spins opposed in none of the Fe1–Fe3 pairs at 2.41 Å, none of the Fe1–Fe4 pairs at 2.41 Å, all of the Fe2–Fe4 pairs at 2.43 Å, none of the Fe2–Fe3 pairs at 2.43 Å and all of the Fe4–Ti pairs at 2.83 Å", "energy_meV_per_magnetic_atom": 22}, {"order": "spins opposed in none of the Fe1–Fe3 pairs at 2.41 Å, none of the Fe1–Fe4 pairs at 2.41 Å, none of the Fe2–Fe4 pairs at 2.43 Å, all of the Fe2–Fe3 pairs at 2.43 Å and all of the Fe4–Ti pairs at 2.83 Å", "energy_meV_per_magnetic_atom": 27}, {"order": "spins opposed in all of the Fe1–Fe3 pairs at 2.41 Å, none of the Fe1–Fe4 pairs at 2.41 Å, none of the Fe2–Fe4 pairs at 2.43 Å and none of the Fe2–Fe3 pairs at 2.43 Å (0.1 μB on Ti)", "energy_meV_per_magnetic_atom": 49}]}, "structure": {"cell": {"a": 4.835, "c": 23.725}, "sites": [["Ti", "3a", 0, 0, 0], ["Ta", "3a", 0, 0, 0.1249], ["Ta", "3a", 0, 0, 0.4999], ["Ta", "3a", 0, 0, 0.6253], ["Fe", "3a", 0, 0, 0.3125], ["Fe", "3a", 0, 0, 0.8126], ["Fe", "9b", 0.1666, 0.8334, 0.3955], ["Fe", "9b", 0.1665, 0.8335, 0.8963]], "relaxed_in": "r²SCAN", "starting_structure": "a calculated one from the Alexandria database"}, "ground_state": {"method": "r²SCAN", "program": "dft", "energy_above_hull_meV_per_atom": 6}, "notes_on_the_results": {"notes": ["By their coarse meshes of k-points, the list's energies can be several meV off.", "This is the lowest state found from 75 collinear starts. The list's distances and energies, per Fe, are from rougher runs with fewer k-points, on the structure relaxed from parallel spins. Some spins of a parallel start turned over by themselves, so there is no relaxed parallel state to compare with. The list leaves out further states, from +46 up.", "By our own fit to the orders' energies, the couplings compete. So a non-collinear order, which this search leaves out, may be lower."]}}